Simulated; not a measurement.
{"formula": "Sc2Pt3Si2", "space_group": "Pbam", "property": "Seebeck coefficient against doping and temperature", "of": {"carriers": "electrons"}, "method": {"name": "Boltzmann equation at a constant relaxation time, on r²SCAN's bands with spin–orbit coupling", "program": "The DFT code and BoltzTraP2 26.3.1", "known_error": "In our tests on six undoped semimetals at 300 K, it had the wrong sign in four, and missed the measured coefficients by 9 to 177 μV/K. In later tests with the DFT code on ScAs and WSi₂, whose bands overlap by over 1 eV, it had the right signs, and missed their small coefficients by up to 7 μV/K. Our only test on a doped crystal whose bands overlap by over 0.1 eV in r²SCAN was Cu₃SbSe₄, which is really a semiconductor, and there it missed measured coefficients by up to 340 μV/K. Our checks add no k-points between the lines that a note describes, so a value can occasionally be off by several times what they show, above all where many bands cross near an edge, as in a supercell."}, "notes": ["Each mass is that of one parabolic band with as many electrons and the same conductivity or Seebeck coefficient. Those are of the electrons alone, and count the undoped crystal's own among them.", "The values without an axis are for grains of all orientations side by side.", "While one sign of carrier conducts, the coefficient depends on how the relaxation time changes with energy, and not on its length. The second set of values has scattering in proportion to the density of states, which in doped crystals missed measurements by more, nearly always falling short, and sometimes had the wrong sign. Among undoped semimetals it had the measured sign in CoSi, NbP, NbAs, TaAs and ScAs, but on r²SCAN's bands not in Fe₂VAl.", "Doping only moves the Fermi level in the static crystal's bands, which is crude at 10²¹ per cm³. Phonon drag and polarons are left out, and whether the crystal can be so doped or so heated isn't calculated."], "caution": "Some of these results are doubtful; see the notes after them.", "structure": {"cell": {"a": 6.378, "b": 8.686, "c": 4.051}, "sites": [["Sc", "4g", 0.1087, 0.3305, 0], ["Pt", "2a", 0, 0, 0], ["Pt", "4h", 0.1911, 0.588, 0.5], ["Si", "4h", 0.0744, 0.8508, 0.5]], "relaxed_in": "r²SCAN", "starting_structure": "a measured one from the Crystallography Open Database"}, "values": {"net_doping_per_cm3": [1e+18, 1e+19, 1e+20, 1e+21], "seebeck_coefficient_microvolt_per_K": {"300 K": [9, 9, 9, 2], "600 K": [12, 12, 11, 3], "900 K": [10, 10, 10, 4]}, "seebeck_coefficient_with_scattering_by_density_of_states_microvolt_per_K": {"300 K": [16, 16, 17, 11], "600 K": [21, 21, 22, 19], "900 K": [18, 18, 19, 20]}, "seebeck_coefficient_by_axis_microvolt_per_K": {"a": {"300 K": [null, null, null, null], "600 K": [null, null, null, -51], "900 K": [null, null, null, -46]}, "b": {"300 K": [null, null, null, null], "600 K": [37, 38, 40, 55], "900 K": [43, 44, 46, 65]}, "c": {"300 K": [6, 6, 6, 1], "600 K": [9, 9, 8, -3], "900 K": [6, 6, 5, -6]}}, "conductivity_over_relaxation_time_1e18_per_ohm_m_s": {"300 K": [67, 67, 66, 61], "600 K": [68, 68, 68, 64], "900 K": [69, 69, 69, 67]}, "conductivity_over_relaxation_time_by_axis_1e18_per_ohm_m_s": {"a": {"300 K": [null, null, null, null], "600 K": [null, null, null, 38], "900 K": [null, null, null, 38]}, "b": {"300 K": [69, 69, null, null], "600 K": [67, 67, 65, 49], "900 K": [65, 65, 63, 51]}, "c": {"300 K": [110, 110, 110, 100], "600 K": [110, 110, 110, 110], "900 K": [110, 110, 110, 110]}}, "undoped_seebeck_coefficient_microvolt_per_K": {"300 K": 9, "600 K": 12, "900 K": 10}, "undoped_seebeck_coefficient_with_scattering_by_density_of_states_microvolt_per_K": {"300 K": 16, "600 K": 21, "900 K": 18}, "undoped_seebeck_coefficient_by_axis_microvolt_per_K": {"a": {"300 K": null, "600 K": null, "900 K": null}, "b": {"300 K": null, "600 K": 37, "900 K": 43}, "c": {"300 K": 6, "600 K": 9, "900 K": 6}}, "undoped_conductivity_over_relaxation_time_1e18_per_ohm_m_s": {"300 K": 67, "600 K": 68, "900 K": 69}, "undoped_conductivity_over_relaxation_time_by_axis_1e18_per_ohm_m_s": {"a": {"300 K": null, "600 K": null, "900 K": null}, "b": {"300 K": 69, "600 K": 67, "900 K": 65}, "c": {"300 K": 110, "600 K": 110, "900 K": 110}}, "undoped_carriers_of_each_sign_per_cm3": {"300 K": 8.6e+20, "600 K": 9.3e+20, "900 K": 1e+21}, "fermi_level_above_the_conduction_band_bottom_eV": {"300 K": [0.52, 0.52, 0.53, 0.61], "600 K": [0.52, 0.52, 0.53, 0.61], "900 K": [0.51, 0.51, 0.52, 0.6]}, "conductivity_mass_in_electron_masses": {"300 K": [0.85, 0.85, 0.87, 0.97], "600 K": [0.88, 0.88, 0.89, 1.0], "900 K": [0.94, 0.94, 0.96, 1.1]}, "seebeck_mass_in_electron_masses": {"300 K": [0.79, 0.8, 0.83, 1.3], "600 K": [0.86, 0.86, 0.88, 1.1], "900 K": [0.86, 0.86, 0.88, 0.97]}, "overlap_of_these_bands_eV": 0.83}, "ground_state": {"method": "r²SCAN", "program": "dft", "energy_above_hull_meV_per_atom": 0, "magnetic_order": "none"}, "notes_on_the_results": {"notes": ["The undoped crystal's own electrons and holes change the coefficient by 10 μV/K or more up to 10²¹ per cm³ at 300 K, up to 10²¹ at 600 K and up to 10²¹ at 900 K, and the second set's often at heavier doping and lower temperature too. Those values, of which some even have their sign reversed, hang on the overlap, and on giving electrons and holes the same relaxation time. HSE06 gives these bands no gap.", "The bands have an overlap of 0.83 eV, against an overlap of 0.86 eV without spin–orbit coupling. A narrow gap or an overlap can change much with the method, and these results with it.", "Within 0.3 eV of their bottom, the conduction bands have minima at the zone-boundary point k = (0, 0, 0.5) (one valley). Here k is in the reciprocal axes of the conventional cell. Valleys with a barrier of under 15 meV between them count as one. Where two bands cross, the interpolation can make the crossing look like a valley.", "The sums count the calculated bands' states within 1.2 eV of the band edges, with BoltzTraP2's limit on the Fermi function's argument (fd._FD_XMAX) set to 60. For the second set, our script finds the mean squared velocity at each energy in bins of 0.005 meV, on up to eight randomly shifted k-meshes.", "BoltzTraP2 interpolated the bands from 2,425 k-points that symmetry leaves distinct, and misses further points in and around the overlap by about 1 meV. The crystal's lattice planes lie up to 8.7 Å apart, so each k-point near a band edge was put on a line of 12 across the zone, at right angles to those planes. As a check, the sums were repeated with lines of half as many, and with a Fourier series that is smoother from one line to the next, and on a coarser mesh of the interpolated bands, each time with other random shifts. That changes the given tables of Seebeck coefficients and conductivities by 5% or less, with a coefficient's size taken as at least 86 μV/K and at most 500. Any that it changes by over 5%, or doesn't give, is null, as is an axis's coefficient wherever its conductivity is. So is any mass or power factor that rests on one, or itself changes by over 10%, or whose best doping isn't settled.", "If the real crystal has a gap, even HSE06 may leave it too narrow or closed, since the structure was relaxed without one, which can move the bonds that set it.", "The undoped values hang on the overlap, and the coefficient above all on the assumption that electrons and holes have the same relaxation time.", "No doping that was calculated gives the coefficient the carriers' own sign, so they have no power factor."]}, "run_times": {"this_property": ["r²SCAN+SOC single point with band energies, 15 runs (14 atoms, 240 k-points): from 39 s (bands at 40 k-points) to 3.6 min (bands at 212 k-points) on 16 vCPUs, summing to 28 min.", "BoltzTraP2, band interpolation and Boltzmann transport, 4 runs (14 atoms, 13 bands): from 65 s (1,677 irreducible k-points) to 2.1 min (2,425 irreducible k-points) on 4 vCPUs (Intel Xeon), summing to 5.8 min.", "BoltzTraP2, band interpolation and search for valleys (14 atoms, 13 bands, 735 irreducible k-points): 16 s on 4 vCPUs (AMD EPYC).", "Together these used 7.8 vCPU-hours."]}}